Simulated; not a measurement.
{"step": "MoNF2* → MoNF* + F*", "face": "β-Mo₂N(001)", "about": "Part of a network of reactions for the thermal atomic layer deposition of Mo2N on itself. The slab was cut from the crystal at rev-vdW-DF2's lattice (a = 4.244, c = 7.987 Å), and is 10.3 Å thick, with its lowest 67% of atoms held and Mo and N outermost. In rev-vdW-DF2 it had the lowest surface energy of 12 endings with the film's own formula, of 8 low-index faces that aren't polar, each in its smallest cell. In rev-vdW-DF2's tests of this slab with Cl, CO and an adatom, a finer k-mesh than the energies' moved an energy of adsorption by up to 0.03 eV (1.3%), a wider cell (where the site was the same) by 0.01 eV (0.4%), and more held layers by 0.01 eV (0.6%), where the percentages are of those energies' mean size. In rev-vdW-DF2 3.5% of the bulk crystal's phonon modes are imaginary, down to 125i cm⁻¹, so it may distort, though this slab didn't. By that functional's static energies this ending would take up more N wherever the film is stable, so a lone fragment here binds to a face that would probably be partly covered. Vibrations are taken on a rigid slab, so by the reduced mass the stretch of a bond to one of its N, other than H's, can be a quarter or more too low. The film is taken to be this form of the crystal, though it may grow in another, or be amorphous.", "method": "Plane-wave PAW DFT in our DFT code. rev-vdW-DF2 made the structures and vibrations, from starts that learned potentials proposed, and r²SCAN+rVV10, optB88-vdW and RPBE are single points on those structures. optB88-vdW is close kin to rev-vdW-DF2, so their agreement shows little, and RPBE has no dispersion, so it binds large fragments too weakly. A star marks what is adsorbed. Each fragment is alone in its cell on a clean face, where a film that grows is crowded and rough. Energies are electronic, with no zero-point energy unless they say so. The slab is Mo72N36, with its lowest 72 atoms held, in a cell of 1.08 nm² by 27.5 Å, with a dipole correction. Its k-mesh is 2×2 shifted for structures and 3×3 shifted for energies, which are extrapolated from a Gaussian smearing of 0.2 eV. Each energy had a search for lower electronic states. rev-vdW-DF2's also tested for a magnet, and the other methods have spin only where it found one. Wavenumbers are with the slab held still, so by the reduced mass the stretch of a bond to one of its atoms is too low, by up to about half where that atom is much the lighter. Reactants and products are each at their lowest found, and apart, from runs that aren't among those timed here. Atoms count as bonded within 1.22 times the sum of their covalent radii plus 0.1 Å, and hollows of different stacking aren't told apart.", "search": "The learned potential PET-MAD began 18 scans and 40 guesses with the bonds half made, and refined the lowest, which it also tried at 24 other places. Another learned potential climbed from 32 copies of the lowest tops. DFT tried 3 of the lowest paths, and a lower one may exist. Moves between sites and conformers are taken to be faster than the step. One calculator jumped between all these structures, which is the likely cause of any warning on its trajectory's energy.", "known_errors": ["Against 15 barriers of small molecules on Ru, Rh, Ir and NiAl, derived from measurements (three are those of functionals that match molecular beams, one of them RPBE), the mean absolute error was 0.41 eV (46% of the mean size) in rev-vdW-DF2, 0.50 (55%) in r²SCAN+rVV10, 0.35 (39%) in optB88-vdW and 0.16 (18%) in RPBE. On average rev-vdW-DF2 put the 7 from the gas 0.56 eV (77%) too low, the 5 splittings on the surface 0.29 eV (31%) too low and the 3 recombinations 0.28 eV (22%) too high. In rev-vdW-DF2, 29 differences between them of over 0.2 eV (0.87 on average) were 58% off, and 86% had the right sign. So rev-vdW-DF2 missed our pass mark (0.2 eV and 25%, with differences under 50% off and 85% right in sign). RPBE met it. Trends between faces are barely tested. No measured case had a halogen, a precursor or a large ligand, or was on Mo or a silicide.", "In all 26 whole reactions that were checked against tabulated enthalpies (of metal halides, carbonyls and RuO₄), all four methods put the way from the gaseous precursor to the film too far uphill, by a mean 1.6 to 1.9 eV a molecule (47% to 57% of the mean size). Their spread doesn't show this error, and how it's shared among the steps is unknown.", "A random 162 steps were searched again on PET-MAD alone, about three times as hard and from another seed. In rev-vdW-DF2 its top was over 0.1 eV lower (about 14% of a typical barrier) in 24, and that much higher in 11. Only 10 of the lower ones were converged saddles that lead to the products, and those were at most 0.5 eV lower.", "As a test of the program alone, VASP made r²SCAN+rVV10 single points on the same structures for 1099 steps of smaller fragments without spin. Its barriers differed from our DFT code's by a mean 0.004 eV (0.6% of their mean size), and by at most 0.03."], "outcome": "The top is a saddle that was converged on DFT's forces, with a negative curvature along its mode. DFT relaxations from its two sides gave the structures before and after it. Those could stop at 0.05 eV/Å, so either may be a shelf and no true minimum.", "top_above_the_reactants_eV": {"rev-vdW-DF2": 0.6, "r²SCAN+rVV10": 0.63, "optB88-vdW": 0.62, "RPBE": 0.55, "range": "0.08 eV, 13% of their mean size (0.03 eV without RPBE)"}, "reaction_energy_eV": {"rev-vdW-DF2": 0.0, "r²SCAN+rVV10": 0.03, "optB88-vdW": 0.02, "RPBE": -0.12, "range": "0.15 eV, of values near zero (0.03 eV without RPBE)", "signs": "too near zero to tell"}, "rates": {"about": "By transition-state theory, at kT/h over the highest in free energy of the top and the two sides, with no tunnelling, diffusion or count of equivalent paths. Where two fragments meet, a constant is per site, and is to be multiplied by both coverages. The adsorbate's atoms vibrate harmonically on a rigid slab, with imaginary modes and those under 50 cm⁻¹ raised to that, which understates the entropy of what is loosely bound.", "°C": [200, 300, 400], "forward": {"rev-vdW-DF2_zero_point_change_to_the_top_eV": -0.03, "rev-vdW-DF2_prefactor_over_the_top_at_300_°C_per_s": "1.9e+13", "log10_rate_constant_per_s": {"rev-vdW-DF2": [7.3, 8.4, 9.1], "r²SCAN+rVV10": [6.8, 8.0, 8.8], "optB88-vdW": [7.0, 8.2, 9.0], "RPBE": [7.8, 8.8, 9.5], "range": [1.0, 0.8, 0.7], "range_without_RPBE": [0.5, 0.4, 0.3]}}, "backward": {"rev-vdW-DF2_zero_point_change_to_the_top_eV": -0.01, "rev-vdW-DF2_prefactor_over_the_top_at_300_°C_per_s": "3.4e+12", "log10_rate_constant_per_s": {"rev-vdW-DF2": [6.3, 7.4, 8.2], "r²SCAN+rVV10": [6.2, 7.3, 8.1], "optB88-vdW": [6.2, 7.3, 8.1], "RPBE": [5.5, 6.7, 7.6], "range": [0.8, 0.7, 0.6], "range_without_RPBE": [0.1, 0.1, 0.1]}}}, "in_rev-vdW-DF2": {"apart": {"MoNF2*": "Mo to 4 Mo; F to 1 Mo (×2); N to 1 Mo", "MoNF*": "Mo to 4 Mo; N to 2 Mo", "F*": "F to 1 Mo"}, "along_the_path": {"before": {"eV_against_the_top_on_the_structures_mesh": -0.45, "parting_Mo1–F2_Å": 2.03, "bonded": "Mo to 4 Mo; F to 1 Mo; N to 2 Mo"}, "top": {"eV_against_the_top_on_the_structures_mesh": 0.0, "parting_Mo1–F2_Å": 2.83, "bonded": "Mo to 4 Mo; F to 1 Mo; N to 2 Mo"}, "after": {"eV_against_the_top_on_the_structures_mesh": -0.13, "parting_Mo1–F2_Å": 3.49, "bonded": "Mo to 4 Mo; F to 2 Mo; N to 2 Mo"}}, "at_the_top": {"bonds_to_the_slab_Å": {"Mo1–Mo(s)": [2.44, 2.58, 2.96, 3.13], "F2–Mo(s)": [2.01], "N4–Mo(s)": [2.06, 2.08]}, "own_bonds_Å": {"Mo1–F3": 1.89, "Mo1–N4": 1.83}, "bader_charge_e": -1.27, "bader_charges_e": {"Mo1": 1.24, "F2": -0.7, "F3": -0.64, "N4": -1.17}, "work_function_eV": {"clean": 4.15, "with_it": 5.07}, "d_band_centre_of_the_bonded_atoms_when_clean_eV": -0.3, "largest_move_of_a_slab_atom_Å": 0.23, "wavenumbers_cm-1": "70i 91 99 112 154 179 192 339 444 466 626 736", "structure_Å": "Mo1 0.00 0.00 1.49; F2 1.49 -2.41 1.59; F3 0.89 0.22 3.14; N4 -1.82 -0.09 1.30; Mo(s) -2.17 -1.47 -0.22; Mo(s) 0.79 1.42 -0.33; Mo(s) -2.06 1.32 -0.17; Mo(s) 0.80 -1.78 -0.20"}}, "run_times": ["a search for a fragment's poses with the learned potential PET-MAD (112 atoms): 677 s on 16 vCPUs (AMD EPYC).", "a search for a step's saddles with the learned potential PET-MAD (112 atoms): 816 s on 16 vCPUs (Intel Xeon).", "rev-vdW-DF2 search for a saddle and its ends in our DFT code, with the learned potential PET-MAD choosing the steps, 2 runs (112 atoms): 903 to 1,492 s each on 16 vCPUs (AMD EPYC).", "rev-vdW-DF2 relaxation of a slab in our DFT code (108 atoms): 56 s on 16 vCPUs (AMD EPYC).", "rev-vdW-DF2 single point on a slab in our DFT code, with a search for lower electronic states, 3 runs (108 to 112 atoms): 31 to 1,487 s each on 16 vCPUs (AMD EPYC, Intel Xeon).", "r²SCAN+rVV10 single point on a slab in our DFT code, with a search for lower electronic states, 2 runs (108 to 112 atoms): 227 to 303 s each on 16 vCPUs (AMD EPYC, Intel Xeon).", "optB88-vdW single point on a slab in our DFT code, with a search for lower electronic states, 2 runs (108 to 112 atoms): 95 s each on 16 vCPUs (AMD EPYC, Intel Xeon).", "RPBE single point on a slab in our DFT code, with a search for lower electronic states, 2 runs (108 to 112 atoms): 68 to 122 s each on 16 vCPUs (AMD EPYC, Intel Xeon).", "searches for saddles and their ends with a learned potential, and not DFT (112 atoms): 12 s on one shared H100.", "rev-vdW-DF2 force constants of an adsorbate by finite differences in our DFT code (112 atoms): 471 s on 16 vCPUs (AMD EPYC)."]}